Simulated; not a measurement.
{"formula": "Ba2(O2)F6", "space_group": "P-1", "property": "magnetic ground state among collinear orders", "method": {"name": "r²SCAN", "program": "dft", "known_error": "On insulators without a U in our tests, it told rightly whether a magnet has a net moment or is an antiferromagnet in 124 of 135, missed measured ordered moments by 0.4 μB on average, and gave an order to 9 of 22 that really have none. Its competing phases and elements may have used any of our builds. Put on one zero, their energies agreed within 0.13 meV per atom in nine of ten, but about one magnetic run in fifty ended in another state."}, "notes": ["The moments are spins alone, and a site's is that within a sphere whose radius is about 0.4 of its atom's shortest bond.", "A label such as F1 counts that element's sites, in the structure's order.", "Where the moments lie on non-metals, the gap in r²SCAN can be far narrower than a hybrid functional's."], "caution": "Some of these results are doubtful; see the notes after them.", "values": {"magnetic_order": "antiferromagnetic", "kind_of_order_is_decided_in_this_method": true, "net_moment_μB_per_formula_unit": 0.0, "site_moments_μB": {"O": [0.31, -0.31], "F1": [0.48, -0.48], "F3": [0.06, -0.06]}, "list_of_orders": [{"order": "the ground state's order (spins opposed in half of the F1–O pairs at 2.71 Å, all of the F1–F1 pairs at 3.11 Å, all of the O–O pairs at 4.64 Å, all of the F1–O pairs at 6.78 Å and half at 6.80 Å)", "energy_meV_per_magnetic_atom": -1.1}, {"order": "spins opposed in half of the F1–O pairs at 2.71 Å, all of the F1–F1 pairs at 3.11 Å, all of the O–O pairs at 4.64 Å, none of the F1–O pairs at 6.78 Å and half at 6.80 Å", "energy_meV_per_magnetic_atom": -1.1}, {"order": "spins opposed in half of the F1–O pairs at 2.71 Å, all of the F1–F1 pairs at 3.11 Å, none of the O–O pairs at 4.64 Å, half of the F1–O pairs at 6.78 Å and half at 6.80 Å", "energy_meV_per_magnetic_atom": -1.1}, {"order": "parallel spins", "energy_meV_per_magnetic_atom": 0}]}, "structure": {"cell": {"a": 4.629, "b": 5.066, "c": 8.08, "alpha": 72.51, "beta": 73.48, "gamma": 89.37}, "sites": [["Ba", "2i", 0.1741, 0.1384, 0.1512], ["O", "2i", 0.4969, 0.5117, 0.5693], ["F", "2i", 0.0119, 0.1971, 0.489], ["F", "2i", 0.2345, 0.6777, 0.0337], ["F", "2i", 0.3559, 0.1521, 0.7829]], "relaxed_in": "r²SCAN", "starting_structure": "a calculated one from the Alexandria database"}, "ground_state": {"method": "r²SCAN", "program": "dft", "energy_above_hull_meV_per_atom": 71}, "notes_on_the_results": {"notes": ["By their coarse meshes of k-points, the list's energies can be several meV off.", "The crystal's relaxation began in space group C2/m with 10 atoms in the primitive cell, and didn't keep that symmetry.", "Spins are parallel out to 1.95 Å, and opposed in all of the F1–O pairs at 2.57 Å and in none at 2.84 Å.", "This is the lowest state found from 21 collinear starts. The list's distances and energies, per magnetic atom, are from rougher runs with fewer k-points, on the structure relaxed from parallel spins. With the two compared states relaxed and with the full k-points, this state lies 3.4 meV per magnetic atom below parallel spins. The list leaves out further states, from 0.0 up. The atoms that count as magnetic here are all of the O and 1/3 of the F."]}}